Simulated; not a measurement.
{"formula": "PuIn3", "space_group": "Pm-3m", "property": "electric field gradients and quadrupole couplings", "method": {"name": "r²SCAN", "program": "dft", "known_error": "In our tests on 74 crystals, none a known magnet or with a U, 83 quadrupole couplings lay typically 10% from the measured ones, but small ones can be far off, and in four salts with nearly degenerate d orbitals Fe's Mössbauer splittings were mostly 1.6 to 3 times too large."}, "notes": ["The gradients are for atoms at rest. Vzz is the tensor's principal value of largest size. A coupling is the size of eQVzz/h, for the isotope's tabulated quadrupole moment Q (Stone, IAEA, INDC(NDS)-0833, 2021).", "Spin–orbit coupling is left out, which can move the gradients at and beside Pu and In. In our tests it moved some heavy elements' by next to nothing, and Bi's in Bi₂Se₃ by over half.", "The remaining notes are on the crystal's structure and ground state.", "A partly filled 5f shell has several states in r²SCAN, and a calculation can end in one that is up to 0.1 eV per atom above the lowest, with another gap and another ranking of the magnetic orders. In our tests, r²SCAN's volumes for metals with moments on plutonium ran from 6% too small to 10% too large.", "The ground state's moments on plutonium are the spins alone, without the orbital moments that spin–orbit coupling brings. The real moments on plutonium, and their order, may be quite different, and in many such metals they vanish.", "DFT can miss strong correlation in the 5f bands of plutonium, so the real states at the Fermi level may be quite different.", "r²SCAN can give a metal moments that are too large, or that the real one lacks, and can choose the wrong order."], "caution": "The crystal's structure or ground state is in some doubt; see the notes after the results.", "values": {"sites": {"Pu": {"Vzz_1e21_V_per_m2": null}, "In": {"Vzz_1e21_V_per_m2": 12.8, "asymmetry": 0.16, "Vzz_axis": "along ⟨100⟩", "isotope": "115In", "quadrupole_coupling_size_MHz": 238, "highest_NQR_line_MHz": 39.6}}}, "structure": {"cell": {"a": 4.65}, "sites": [["Pu", "1a", 0, 0, 0], ["In", "3c", 0, 0.5, 0.5]], "relaxed_in": "r²SCAN", "starting_structure": "a measured one from the Crystallography Open Database"}, "ground_state": {"method": "r²SCAN", "program": "dft", "energy_above_hull_meV_per_atom": 0, "magnetic_order": "antiferromagnetic"}, "notes_on_the_results": {"notes": ["In 10²¹ V/m², Vzz comes out as +20.0 (asymmetry 0.00) at Pu. That isn't given as a value, since the f shell may be partly filled, and this calculation can't be relied on for which of its orbitals are filled.", "By Löwdin's projections, In's p orbital along the axis of Vzz holds 0.51 electrons, and the two across it 0.66 each on average. These counts move charge from anions to cations, so they compare only between sites with like neighbours, and to about 0.03 electron. In our tests an imbalance of under 0.2 electron followed the gradient poorly.", "The gradients are those of the magnetic state, whose order, uneven filling of the orbitals or slight distortion can give a site a gradient or an asymmetry that the structure's symmetry forbids. Where it makes a site's atoms differ, the largest is given. Vzz runs from +11.6 to +12.8 at In. An NQR line leaves out the hyperfine field of that order, which would split it.", "The remaining notes are on the crystal's structure and ground state.", "Learned potentials relaxed some other structures of this formula and put them higher, and DFT didn't calculate them, so one may still be lower.", "In its magnetic order, a distortion strains the crystal by up to 0.3%, which is averaged out in the structure that is given."]}, "run_times": {"this_property": ["r²SCAN single point with electric field gradients, 2 runs (8 atoms, spin-polarised): 21 s (882 k-points) and 36 s (1,944 k-points) on 16 vCPUs (AMD EPYC).", "r²SCAN single point (8 atoms, 432 k-points, spin-polarised): 40 s on 4 vCPUs (AMD EPYC).", "Together these used 18 vCPU-minutes."]}}